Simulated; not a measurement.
{"formula": "LiSr3Bi2H", "space_group": "Pnma", "property": "orbital make-up of the electronic states", "method": {"name": "r²SCAN+rVV10, with Löwdin's projections of the states", "program": "our DFT code", "known_error": "In our tests on 61 crystals, our DFT code and VASP agreed within 0.05 eV on a centre and 1 point on a share nine times in ten, but another choice of orbitals often changes a share by 10 to 60% of itself, and typically moves a centre by 0.1 eV, or by 0.3 for an early metal's d and 0.7 for a metal's p."}, "notes": ["Our DFT code projects the states on free atoms' orbitals, made orthogonal by Löwdin's method, and our own script averages over energy, so counts and shares are approximate.", "A shell's centre is the mean energy of the middle 80% of its filled states, over all its element's atoms, and its marks are the means around their 10% and 90% points. Its count includes its share of the bonds, so a formally empty shell has one too.", "Energies are from the valence-band top, and states are counted down to −12 eV, or −17 for Bi 6s and Bi 6p. A shell may have gaps between its marks, so its centre is a mean and needn't be a level. Weight in a distant band can pull a mark far out, and the centre too.", "The shares of the highest filled and the lowest empty state are means over any states that are degenerate with them. Those within 0.3 eV can differ, since a flatter band nearby can outweigh that state.", "The rest of the states lies in shells that aren't named, such as most elements' outer s, or in no orbital, as between the atoms. Most metals' empty p shells aren't projected on, so their neighbours' counts and shares take in part of that weight.", "The empty d shell of Sr is projected on for the shares, and not for the counts.", "The d shell of Sr is wide enough to take in part of the neighbours' states, so its weight in the filled states can be too high.", "These states are calculated without spin–orbit coupling, which would split Bi 6p.", "The remaining notes are on the crystal's structure and ground state.", "Without spin–orbit coupling, the gap in r²SCAN+rVV10 of a compound of Pb, Bi or Po can be far wider than the real one, as it is in PbTe and Bi₂Te₃.", "With spin–orbit coupling a gap in r²SCAN+rVV10 is usually too narrow, so it needn't be nearer the real one than the gap without."], "values": {"filled_shells": {"Bi 6s": {"electrons_per_atom": 1.8, "centre_eV": -9.78, "lower_mark_eV": -10.0, "upper_mark_eV": -9.4}, "Bi 6p": {"electrons_per_atom": 4.9, "centre_eV": -1.19, "lower_mark_eV": -2.2, "upper_mark_eV": -0.5}, "H 1s": {"electrons_per_atom": 1.6, "centre_eV": -3.47, "lower_mark_eV": -4.0, "upper_mark_eV": -1.5}}, "shares_within_0.3_eV_of_the_valence_band_top_percent": {"Bi 6p": 74, "Sr 4d": 23, "H 1s": 1, "the rest": 2}, "shares_within_0.3_eV_of_the_conduction_band_bottom_percent": {"Sr 4d": 86, "Bi 6p": 3, "the rest": 10}, "shares_of_the_highest_filled_state_percent": {"Bi 6p": 76, "Sr 4d": 23, "the rest": 2}, "shares_of_the_lowest_empty_state_percent": {"Sr 4d": 85, "Bi 6p": 2, "the rest": 12}}, "structure": {"cell": {"a": 12.86, "b": 4.785, "c": 13.116}, "sites": [["Li", "4c", 0.1364, 0.25, 0.1432], ["Sr", "4c", 0.0602, 0.25, 0.3764], ["Sr", "4c", 0.2155, 0.25, 0.7103], ["Sr", "4c", 0.3652, 0.25, 0.4377], ["Bi", "4c", 0.3131, 0.25, 0.0127], ["Bi", "4c", 0.4803, 0.25, 0.6775], ["H", "4c", 0.2322, 0.25, 0.2766]], "relaxed_in": "r²SCAN+rVV10", "starting_structure": "a guess, made by putting other elements into another crystal's structure, and relaxing or resizing it with learned potentials"}, "ground_state": {"method": "r²SCAN+rVV10", "program": "our DFT code", "energy_above_hull_meV_per_atom": 0, "magnetic_order": "none"}, "run_times": {"this_property": ["Our DFT code, r²SCAN+rVV10 single point with density of states, 2 runs (28 atoms, 54 k-points, 300-point k-mesh for the density of states): 1.8 to 2.1 min each on 16 vCPUs (Intel Xeon).", "Of these, the runs added for the analysis of the shells (methods run: r²SCAN+rVV10) used 29 vCPU-minutes.", "Of these, the runs added for the analysis of the band edges (methods run: r²SCAN+rVV10) used 34 vCPU-minutes.", "A calculation may also rest on runs that weren't added for it."]}}